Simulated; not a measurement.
{"formula": "C16H24Br4N2Zn", "space_group": "P1", "property": "refractive index and optical absorption", "method": {"name": "r²SCAN+rVV10 by independent particles, moved to HSE06's gap, without excitons, local fields, phonons or spin–orbit coupling", "program": "dft", "known_error": "In our tests on three crystals of molecules or rare-gas atoms the refractive index was 6 to 9% too high, partly because their relaxed cells are denser than the measured ones."}, "notes": ["Local fields, which are strong in a molecule or a molecular ion, would lower the index most along its bonds, and can halve the birefringence.", "The onsets rest on HSE06's gap, which is too narrow in such crystals, and leave out excitons, which lower a real edge and so take back much of that error, or reverse it. In our two tests, that gap lay 0.3 and 0.4 eV above the measured edge of absorption.", "Coordinates of k are in the reciprocal axes of the conventional cell.", "The remaining notes are on the crystal's structure and ground state.", "In a crystal of molecules, the gap in r²SCAN+rVV10 was typically 35 to 45% narrower than by G₀W₀ in our tests."], "caution": "Some of these results are doubtful; see the notes after them.", "structure": {"cell": {"a": 7.2, "b": 8.933, "c": 9.086, "alpha": 101.66, "beta": 113.76, "gamma": 95.59}, "sites": [["N", "1a", 0.0039, -0.0063, 0.0007], ["N", "1a", 0.4192, 0.812, 0.7784], ["H", "1a", 0.0525, 0.6806, 0.023], ["H", "1a", 0.0253, 0.1186, 0.5401], ["H", "1a", 0.0784, 0.1659, 0.8312], ["H", "1a", 0.1192, 0.3451, 0.2611], ["H", "1a", 0.1367, 0.5286, 0.7482], ["H", "1a", 0.2287, 0.2634, 0.5598], ["H", "1a", 0.2422, 0.3189, 0.0122], ["H", "1a", 0.3386, 0.516, 0.6844], ["H", "1a", 0.3735, 0.4863, 0.8811], ["H", "1a", 0.3677, 0.019, 0.5952], ["H", "1a", 0.3844, 0.7589, 0.6557], ["H", "1a", 0.3994, 1.0021, 0.294], ["H", "1a", 0.4119, 0.7211, 0.1135], ["H", "1a", 0.5443, 0.1765, 0.7647], ["H", "1a", 0.5673, 0.1674, 0.0376], ["H", "1a", 0.5801, 0.158, 0.3024], ["H", "1a", 0.6322, 1.016, 0.6811], ["H", "1a", 0.6575, 0.9869, 0.3599], ["H", "1a", 0.837, 0.6666, 0.0677], ["H", "1a", 0.815, 0.7018, 0.8751], ["H", "1a", 0.9841, 0.9424, 0.8816], ["H", "1a", 0.9716, 0.2911, 0.4758], ["H", "1a", 0.9744, 0.3153, 0.9125], ["H", "1a", 0.9663, 0.8893, 0.3202], ["Zn", "1a", 0.6445, 0.5833, 0.4518], ["C", "1a", -0.0073, 0.9648, 0.2479], ["C", "1a", 0.0452, 0.1268, 0.3125], ["C", "1a", 0.0572, 0.1511, 0.057], ["C", "1a", 0.0779, 0.219, 0.2146], ["C", "1a", 0.0679, 0.2029, 0.482], ["C", "1a", 0.0896, 0.2417, 0.9459], ["C", "1a", 0.3052, 0.5529, 0.7914], ["C", "1a", 0.3877, 0.7218, 0.872], ["C", "1a", 0.4294, 0.7928, 0.035], ["C", "1a", 0.4817, 0.9687, 0.8317], ["C", "1a", 0.4933, 0.9544, 0.0975], ["C", "1a", 0.5081, 0.0507, 0.7125], ["C", "1a", 0.5174, 0.0417, 0.9924], ["C", "1a", 0.5355, 0.0317, 0.2723], ["C", "1a", 0.9134, 0.7277, 0.0087], ["C", "1a", 0.9707, 0.8978, 0.0893], ["Br", "1a", 0.3126, 0.6603, 0.3799], ["Br", "1a", 0.6818, 0.4693, 0.206], ["Br", "1a", 0.68, 0.4058, 0.6218], ["Br", "1a", 0.9091, 0.8242, 0.6062]], "relaxed_in": "r²SCAN+rVV10", "starting_structure": "a measured one from the Crystallography Open Database"}, "values": {"refractive_index_at_long_wavelengths": 1.74, "electronic_permittivity": 3.04, "refractive_index_at_589_nm": 1.78, "refractive_index_at_589_nm_by_polarisation": {"at 23° from a": 1.64, "at 18° from b": 1.84, "at 21° from c": 1.86}, "birefringence_at_long_wavelengths": 0.201, "birefringence_at_589_nm": 0.223, "abbe_number": 27, "onset_of_direct_absorption_at_1_per_μm_eV": 4.24, "onset_above_band_gap_eV": 0.07, "onset_of_direct_absorption_at_10_per_μm_eV": 4.38, "direct_absorption_at_589_nm_per_μm": 0, "efficiency_of_an_ideal_solar_cell_0.5_μm_thick_by_direct_absorption_percent": 0.0}, "ground_state": {"method": "r²SCAN+rVV10", "program": "dft", "energy_above_hull_meV_per_atom": 84, "magnetic_order": "none"}, "notes_on_the_results": {"notes": ["Every transition is moved up by 0.83 eV, which makes the least direct gap 4.20 eV, as in HSE06. The band gap in HSE06 is 4.17 eV, and without phonons nothing is absorbed between the two.", "The transition across r²SCAN+rVV10's least direct gap, at the zone-boundary point k = (0, 0, 0.5), is weak: its Kane energy 2|p|²/m is 0.01 eV, as a mean over polarisations. The first transition at that point whose mean Kane energy is 1 eV or more lies 1.07 eV higher.", "The polarisations' onsets lie close together: their spread, from where one reaches 1 per μm to where all do, is 0.07 eV.", "Up to 11 eV, the mean ε₂, smoothed by 0.1 eV, has 5 peaks, of which the lowest in energy and the most prominent are 0.62 at 4.4 eV, 3.7 at 5.3 eV, 3.8 at 6.1 eV and 3.3 at 8.8 eV.", "Spin–orbit coupling, which is left out, narrows the least direct gap by 0.10 eV, and may move the onsets by as much.", "The remaining notes are on the crystal's structure and ground state.", "Its volume ends 6% smaller than in the measured structure from which it began. The calculation leaves out thermal and zero-point expansion."]}, "run_times": {"this_property": ["HSE06 single point with band energies (47 atoms, 12 k-points, bands at 6 k-points): 28 s on 16 vCPUs (AMD EPYC).", "r²SCAN+rVV10 single point with independent-particle optics (47 atoms, 36 k-points, 189 bands, k·p interpolation between the k-points): 46 s on 16 vCPUs (AMD EPYC).", "r²SCAN+rVV10 single point with independent-particle optics (47 atoms, 36 k-points, 1 k-point for the optics, 68 empty bands): 55 s on 16 vCPUs (Intel Xeon).", "Together these used 34 vCPU-minutes."]}}